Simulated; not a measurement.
{"formula": "Cu15ZnAl4", "space_group": "P4/mmm", "property": "optical response and colour of a metal", "method": {"name": "r²SCAN", "program": "dft", "known_error": "In our tests on 21 metals, its reflectance near 633 nm missed the measured one by 4 percentage points in the median, but by 19 to 28 in copper, TiN and AuAl₂, and in an earlier test by 38 in VN."}, "notes": ["The spectrum is that of independent particles, without local fields or spin–orbit coupling. The free electrons' damping isn't calculated, but taken as 0.1 eV. The transitions between bands are smeared by 0.1 eV, and their lifetimes, which would smooth peaks and dips, are left out.", "A reflectance is a flat surface's at normal incidence, and the colour is that of its mirror reflection in daylight. They and ε are means over polarisations. The film is free-standing and has that mean ε, and the sunlight is AM1.5G. The sphere is far smaller than the wavelength, and a value for a range is a mean over photon energy. The dip is the lowest clear local minimum from 390 to 750 nm, and its place is only rough.", "r²SCAN puts the filled d bands of Cu too high, so any transitions from them begin too low, in a true metal by some tenths of an eV.", "The lowest plasmon is taken as the first energy at which ε₁ rises through zero with an ε₂ under 2, or under 5 if that zero is sharp. The strongest peak of energy loss can lie far higher. Over 8 eV ε₁ often grazes zero, so the plasmon can be many eV wide, and another zero could have counted. Its energy hasn't been tested against measurement."], "values": {"unscreened_plasma_energy_of_free_electrons_eV": 8.36, "least_unscreened_plasma_energy_over_polarisations_eV": 8.1, "polarisation_of_plasmon_and_onset": "none, as they are those of the mean ε", "lowest_plasmon_eV": 13.78, "interband_onset_eV": null, "reflectance_percent": {"450 nm": 49, "550 nm": 43, "633 nm": 90, "650 nm": 91}, "permittivity_at_633_nm": {"ε1": -11, "ε2": 2.2}, "dip_in_reflectance": {"wavelength_nm": 530, "reflectance_percent": 38}, "interband_ε2": {"0.5 eV": 46, "0.75 eV": 13, "1 eV": 5.5, "1.25 eV": 3.1, "1.5 eV": 2.0, "2 eV": 1.5, "3 eV": 12, "5 eV": 6.5}, "plasmonic_quality_−ε1/ε2_at_633_nm": 4.9, "colour_CIELAB": {"L*": 79, "a*": 28, "b*": 8, "C*": 29}, "sunlight_absorbed_by_an_opaque_piece_percent": 20, "daylight_through_a_10_nm_film_percent": 56, "width_of_hyperbolic_range_eV": 0.0, "absorption_of_a_small_sphere_in_water_um2_per_um3": {"400 to 700 nm": 25, "700 to 1350 nm": 0.76}, "mean_interband_ε2_from_800_to_2500_nm": 9.9}, "structure": {"cell": {"a": 3.654, "c": 18.038}, "sites": [["Cu", "1a", 0, 0, 0], ["Cu", "2e", 0, 0.5, 0.5], ["Cu", "2g", 0, 0, 0.1993], ["Cu", "2g", 0, 0, 0.3997], ["Cu", "4i", 0, 0.5, 0.0996], ["Cu", "4i", 0, 0.5, 0.2995], ["Zn", "1c", 0.5, 0.5, 0], ["Al", "2h", 0.5, 0.5, 0.1992], ["Al", "2h", 0.5, 0.5, 0.3998]], "relaxed_in": "r²SCAN", "starting_structure": "a calculated one from the Alexandria database"}, "ground_state": {"method": "r²SCAN", "program": "dft", "energy_above_hull_meV_per_atom": 8, "magnetic_order": "none"}, "notes_on_the_results": {"notes": ["The free electrons' plasma energy is 8.36 eV (8.5 across c and 8.1 along c). With the transitions between bands, the lowest plasmon lies at 13.78 eV, where the mean ε₁ rises through zero and ε₂, with the free electrons' part, is 1.5.", "Up to 8 eV, the mean ε₂ of the transitions between bands has a local peak of 12 at 3.0 eV. It is already over 1 at 0.3 eV, the lowest energy that is looked at, so no onset is given. A clear window, in which it stays under 1 just above the plasmon, is looked for only where the plasmon lies under 5 eV.", "Between 0.5 and 5 eV, a small sphere of it in water absorbs with its most prominent peak at 2.17 eV, where its cross-section for each volume is 60 μm² per μm³ and ε is −4.1 + 3.8i for the polarisation that absorbs most. By 5 eV that cross-section has risen further, to 75. The sphere's plasmon needs ε₁ near −3.5 and a small ε₂."]}, "run_times": {"this_property": ["r²SCAN single point with independent-particle optics (20 atoms, 288 k-points, 238 bands, k·p interpolation between the k-points): 6.0 min on 4 vCPUs (Intel Xeon)."]}}